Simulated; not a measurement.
{"film": "amorphous In–Sc oxide (In:Sc = 5:1)", "atoms_in_a_cell": {"In": 50, "Sc": 10, "O": 90}, "method": "Plane-wave PAW calculations in our DFT code, on periodic amorphous cells of 52 to 72 metal atoms, which a learned potential quenched and r²SCAN relaxed. The other methods are single points there, and the nuclei are at rest. DD-PBE0 has 1/ε∞ of exact exchange, and HISS is a double range-separated hybrid. DD-RSH-CAM has Thomas and Fermi's range here, counting any filled outer d shells, which isn't fitted to ε(q) as the published method's is. In the gaps that share is 0.246 and that range 1.26 Å⁻¹, while for ε∞ DD-PBE0's share is 1.11 over r²SCAN's ε∞ of the cell. The structures are from the one k-point (¼, ¼, ¼), and the levels and masses from a 2×2×2 mesh that includes Γ. Permittivities are by perturbation theory, with the field on a shifted 2×2×2 mesh in r²SCAN, and at that one k-point in DD-PBE0, which lowered a hybrid's ε∞ by 1% in a cell of InGaZnO₄. The middle of the smooth cutoff is at 540 eV, or 510 in the hybrids and 570 in TASK, and the ageing's trials were at 330.", "film's_making": "The film is modelled by 6 cubic and periodic cells of 150 atoms, with no surface and no hydrogen of their own. They're fully oxidised (In at +3, Sc at +3), so no cation dopes them, and they have no carriers. A learned potential cooled each from a melt, at 30 K/ps from 1,900 to 700 K, at no pressure. Its cations began mixed at random, and cells so small can't show whether they would separate. 2 more of this film's cells were dropped for beginning to crystallise. r²SCAN relaxed the cells to zero pressure, though a cube keeps a shear stress, mostly of 1 to 2 GPa, and aged them: it put a vacancy (neutral, and +2) or a proton at each O, or a hydride beside each metal atom, relaxed, undid that and relaxed again, and kept forms that were over 0.04 eV lower with no O–O or metal–metal bond. A wider search can still find lower ones. A sputtered or ALD film isn't made so, and its structure may differ.", "definitions": "The gap is from the highest filled level to the lowest empty one. The former is a localised tail state, so it isn't a Tauc gap. An edge's zero is the electrostatic potential within 0.5 Å of the O nuclei, less the free atom's, as a mean. It depends on the PAW datasets, so only changes between films in one method mean anything. Those aren't band offsets, since the zero moves with O's neighbours, as a core level does. The mass is the mean of three at the conduction band's minimum, with no carriers. The ions' part is harmonic and at fixed strain, and one soft mode can raise it greatly, so a film's is its cells' median. A metal atom is bonded to each O within 2.65 Å for In and 2.7 Å for Sc. The number of atoms that a state is spread over is the inverse of the sum of their shares' squares. Bragg strength is the mean of the three largest |⟨exp(ik·r)⟩|², and crystal-like atoms are counted by Steinhardt's q₆, each for the more ordered of the cations and the anions. A cell that passed 0.35 or 25% was dropped.", "known_errors": "The following tests are of the same methods in amorphous In–Ga–Zn oxides, and not in this film. In one cell of InGaZnO₄, Γ alone gave gaps within 0.05 eV (1.1%) of this mesh's in r²SCAN, TASK, HSE06, PBE0, DD-RSH-CAM and G₀W₀, and finer meshes raised r²SCAN's ε∞ by 0.4%. G₀W₀'s gap there, at Γ, was 21% wider from HSE06 than from r²SCAN. Before any ageing, eight cells of InGaZnO₄ that were three times as large had mean gaps at Γ 11 ± 4% narrower in r²SCAN and 7 ± 2% in HSE06 than eight of 168 atoms (with standard errors). So the gap isn't converged in size, probably since a larger cell holds a deeper tail state. In r²SCAN those cells were 1.3 ± 0.8% denser, and their mean bonds 0.1 to 0.2% longer. For ten cells drawn at random across the films, r²SCAN in VASP (at 600 eV, with its own PAW datasets) gave gaps at Γ 1.2 to 2.7% narrower than our DFT code's, and pressures of 0.8 to 1.1 GPa, which our DFT code's stiffnesses turn into 0.8 to 1.2% more volume. With harder datasets, at 750 eV and Γ alone, one of them had −0.6 GPa.", "lab_check": "Measured amorphous oxides with Sn, Si or Mg were compared with the nearest of our films, or with a mean of two. Films with W, Al, Hf or any other added cation weren't checked, nor were any masses, edges or permittivities. Four densities, of In–Si and In–Sn oxides, were 7.2% off in r²SCAN (root mean square), and their changes by 60% of the measured ones, which misses our bars of 5 and 50%. In–Si's three were 5 to 9% too high and In–Sn's 4% too low, but they were measured in different ways. With no bar set, ours were 16 and 21% denser than an ALD Sn–Zn oxide and SnO₂ from solution. The peaks of nine In–O, Sn–O and Zn–O bond lengths were 0.8% off (root mean square), within our bar of 2%. Against six measured gaps of oxides with Sn or Mg, HSE06's were 17 to 45% too narrow (31% on average), which misses our bar of 15%, r²SCAN's 63% and TASK's 36%, while DD-RSH-CAM's were on average 18% too wide. HISS's and DD-PBE0's were 12 and 15% off, either way (root mean squares). No method gave the changes from film to film better than guessing none, though the papers' ways of reading a gap differ by about as much as their films do. A measured gap is an extrapolated onset, which leaves out the tail states that set these.", "cell": 6, "structure_in_r²SCAN": {"cube's_side_Å": 12.5252, "positions_Å": ["In 2.414 10.425 3.782", "In 2.581 1.103 3.010", "In 2.353 5.838 0.570", "In 2.248 2.227 8.019", "In 10.601 6.065 4.626", "In 11.941 0.900 9.254", "In 8.425 6.557 1.752", "In 6.106 3.648 9.761", "In 4.159 8.928 10.848", "In 6.027 9.152 4.301", "In 0.920 7.189 10.510", "In 5.859 7.181 7.939", "In 4.950 0.303 9.415", "In 1.969 11.481 9.970", "In 7.608 11.928 5.105", "In 10.534 11.237 11.688", "In 10.783 0.579 6.327", "In 5.850 10.215 7.880", "In 11.372 4.937 1.398", "In 12.447 4.091 10.531", "In 5.942 6.267 11.791", "In 4.757 5.270 2.730", "In 3.656 11.821 0.125", "In 4.359 3.905 6.252", "In 9.151 2.249 9.425", "In 1.641 5.726 7.486", "In 0.715 0.940 0.384", "In 7.131 9.704 0.553", "In 11.844 3.553 6.993", "In 9.422 2.749 4.362", "In 10.995 7.775 12.274", "In 7.139 0.209 11.665", "In 12.098 2.293 3.189", "In 3.934 8.715 1.904", "In 8.991 0.211 1.831", "In 8.620 11.647 8.807", "In 1.245 9.651 0.060", "In 7.020 5.589 4.965", "In 3.496 5.359 9.987", "In 8.514 8.783 6.509", "In 5.459 11.868 2.639", "In 11.470 9.963 8.821", "In 12.285 8.689 5.421", "In 8.775 5.212 7.541", "In 2.332 8.804 7.940", "In 1.347 4.913 4.002", "In 7.563 3.592 0.884", "In 4.014 7.144 5.217", "In 10.522 1.970 12.200", "In 1.182 11.780 6.302", "Sc 11.578 11.603 3.162", "Sc 6.278 2.239 3.472", "Sc 4.490 0.436 5.656", "Sc 9.636 9.145 3.315", "Sc 0.197 7.760 2.415", "Sc 11.151 6.995 8.306", "Sc 8.790 8.291 9.832", "Sc 9.316 5.329 11.182", "Sc 7.298 2.270 6.931", "Sc 4.256 2.793 0.218", "O 7.772 10.808 7.017", "O 8.240 3.915 5.869", "O 0.447 3.079 8.758", "O 0.076 6.870 4.304", "O 11.881 2.870 1.075", "O 5.773 6.966 3.914", "O 8.852 0.999 5.653", "O 3.543 4.240 1.311", "O 3.368 2.069 6.256", "O 4.403 8.854 8.750", "O 7.757 6.768 6.645", "O 11.609 9.732 0.165", "O 6.491 5.667 1.287", "O 3.868 6.809 11.620", "O 0.628 0.365 2.478", "O 1.873 9.205 10.469", "O 7.357 4.579 11.399", "O 5.213 5.801 6.486", "O 8.452 11.335 0.145", "O 5.594 2.949 7.804", "O 0.543 0.864 7.411", "O 11.036 4.316 3.476", "O 10.382 1.123 3.147", "O 8.053 9.672 4.610", "O 11.901 11.831 5.108", "O 3.316 5.239 4.527", "O 4.014 11.243 10.592", "O 6.758 11.528 9.883", "O 0.856 4.525 6.024", "O 10.588 11.706 7.898", "O 10.724 5.463 6.739", "O 10.609 2.100 7.957", "O 12.499 1.885 11.138", "O 10.243 3.503 10.715", "O 0.790 5.635 2.061", "O 11.387 5.599 11.811", "O 9.275 4.868 0.792", "O 8.039 3.090 2.921", "O 2.873 0.907 9.473", "O 3.053 4.281 8.123", "O 9.421 6.266 9.287", "O 4.886 12.027 7.482", "O 4.488 3.928 11.097", "O 0.010 5.727 8.969", "O 9.888 8.632 8.059", "O 9.928 0.583 10.474", "O 6.275 1.411 5.460", "O 1.570 11.697 12.130", "O 2.617 12.273 4.857", "O 7.961 3.747 8.686", "O 4.553 1.161 3.533", "O 0.000 8.461 7.578", "O 12.293 11.475 10.081", "O 5.815 9.713 2.214", "O 5.632 5.879 9.578", "O 5.819 2.595 1.403", "O 11.324 2.400 5.317", "O 10.820 7.111 1.830", "O 5.737 11.908 0.495", "O 5.596 8.668 6.340", "O 11.086 0.117 0.602", "O 8.425 8.605 1.775", "O 1.665 9.202 2.193", "O 11.747 9.457 3.365", "O 9.562 10.190 10.149", "O 5.614 11.270 4.721", "O 7.210 8.630 8.692", "O 7.311 0.272 3.081", "O 2.374 7.378 6.420", "O 1.649 5.144 11.195", "O 3.387 11.552 2.265", "O 6.162 8.433 11.733", "O 2.860 1.347 0.706", "O 9.697 11.061 2.896", "O 3.869 8.940 4.031", "O 3.464 9.640 0.160", "O 1.414 9.853 5.477", "O 1.783 10.767 8.038", "O 5.893 1.652 10.770", "O 1.506 2.864 3.480", "O 5.684 4.045 4.268", "O 7.862 1.027 8.380", "O 10.241 8.148 5.232", "O 8.681 6.217 3.799", "O 8.467 1.676 0.245", "O 2.424 6.941 9.063", "O 11.527 8.099 10.142", "O 3.484 6.786 2.042", "O 0.800 7.545 0.135", "O 8.986 7.340 11.707"], "greatest_shear_stress_from_being_held_cubic_GPa": 2.0}, "network_in_r²SCAN": {"percent_of_atoms_by_their_number_of_bonds": {"In": {"5": 32, "6": 66, "7": 2}, "Sc": {"4": 10, "5": 30, "6": 60}, "O": {"3": 26, "4": 71, "5": 3}}, "bonds'_quartiles_Å": {"In–O": [2.119, 2.169, 2.246], "Sc–O": [2.039, 2.112, 2.176]}, "percent_of_linked_polyhedra_that_share": {"a corner": 65, "an edge": 33, "a face": 2}, "radius_of_a_cell's_widest_void_to_the_nuclei_Å": 2.5, "Bragg_strength": 0.34, "percent_of_crystal-like_atoms": 21, "mean_Bader_charges_e": {"In": 1.93, "Sc": 2.09, "O": -1.31}}, "edge_states_in_HSE06": {"highest_filled": {"atoms_that_it_is_spread_over": 6, "percent_on": {"In": 5, "Sc": 1, "O": 94}}, "lowest_empty": {"atoms_that_it_is_spread_over": 133, "percent_on": {"In": 42, "Sc": 3, "O": 55}}}, "warnings_on_these_values": ["permittivities: soft_polar_mode", "DD-PBE0's ε∞: coarse_field_mesh"], "values": {"gap, in eV": {"r²SCAN": 1.61, "TASK": 2.51, "HSE06": 2.54, "HISS": 3.45, "DD-PBE0": 3.21, "DD-RSH-CAM": 3.9}, "valence edge against a reference at the O atoms, in eV": {"r²SCAN": -10.62, "TASK": -11.18, "HSE06": -11.33, "HISS": -12.38, "DD-PBE0": -11.72, "DD-RSH-CAM": -12.46}, "conduction edge against a reference at the O atoms, in eV": {"r²SCAN": -9.01, "TASK": -8.66, "HSE06": -8.79, "HISS": -8.93, "DD-PBE0": -8.51, "DD-RSH-CAM": -8.56}, "electron's effective mass, in m₀": {"r²SCAN": 0.256, "TASK": 0.304, "HSE06": 0.267}, "optical permittivity ε∞": {"r²SCAN": 4.45, "DD-PBE0": 4.06}, "ions' part of the static permittivity": {"r²SCAN": 13.2}, "density, in g/cm³": {"r²SCAN": 6.45}, "mean In–O bond, in Å": {"r²SCAN": 2.195}, "mean Sc–O bond, in Å": {"r²SCAN": 2.12}, "mean number of bonds of In": {"r²SCAN": 5.7}, "mean number of bonds of Sc": {"r²SCAN": 5.5}, "mean number of bonds of O": {"r²SCAN": 3.78}}, "ageing_in_r²SCAN": {"trials": 441, "distinct_lower_forms_found,_summed_over_their_rounds": 1, "lower_forms_taken": 1, "each_cell's_fall_in_energy_eV": [0.05], "like_trials_afterwards_at_random_sites": 24, "falls_of_over_0.04_eV_in_those": []}, "note_on_the_runs": "A run of the ageing, or of its test, holds up to about 50 relaxations, of which only the longest gives the steps and atoms below. A figure in a warning there is one run's.", "run_times": ["anneals by molecular dynamics, and relaxations with a learned potential, and not DFT, 3 runs (150 atoms): 81 to 878 s each on one shared H100.", "r²SCAN relaxation of the atoms and the volume, in our DFT code, 2 runs (150 atoms): 36 to 74 s each on 16 vCPUs (AMD EPYC).", "rough r²SCAN relaxations that age the cell, in our DFT code, 147 runs (149 to 151 atoms): 200 to 1,219 s each on 8 vCPUs (AMD EPYC, Intel Xeon).", "r²SCAN relaxations of the ageing's lower forms, in our DFT code (150 atoms): 47 s on 16 vCPUs (AMD EPYC).", "permittivities by perturbation theory, in r²SCAN and then DD-PBE0, in our DFT code (150 atoms): 68 s on one H100.", "single points in r²SCAN, TASK, HSE06, HISS, DD-PBE0, DD-RSH-CAM, with the search for lower states, in our DFT code (150 atoms): 161 s on one H100.", "effective masses by perturbation theory, in r²SCAN, TASK and HSE06, in our DFT code (150 atoms): 20 s on one H100.", "r²SCAN relaxations that test the cell's ageing, in our DFT code (151 atoms): 1,145 s on 16 vCPUs (AMD EPYC)."]}